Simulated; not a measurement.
{"formula": "KPtO2", "space_group": "Cmcm", "property": "magnetic ground state among collinear orders", "method": {"name": "r²SCAN", "program": "dft", "known_error": "On insulators without a U in our tests, it told rightly whether a magnet has a net moment or is an antiferromagnet in 124 of 135, missed measured ordered moments by 0.4 μB on average, and gave an order to 9 of 22 that really have none. Its competing phases and elements may have used any of our builds. Put on one zero, their energies agreed within 0.13 meV per atom in nine of ten, but about one magnetic run in fifty ended in another state."}, "notes": ["The moments are spins alone, and a site's is that within a sphere whose radius is about 0.4 of its atom's shortest bond.", "The values with spin–orbit coupling rest on a further run, with no atom moved and the spins started along c. All the others leave it out."], "caution": "Some of these results are doubtful; see the notes after them.", "structure": {"cell": {"a": 4.392, "b": 11.633, "c": 6.045}, "sites": [["K", "4c", 0, 0.2027, 0.25], ["Pt", "4c", 0, 0.4971, 0.25], ["O", "8f", 0, 0.3915, 0.5054]], "relaxed_in": "r²SCAN", "starting_structure": "a calculated one from the Alexandria database"}, "values": {"magnetic_order": "antiferromagnetic", "kind_of_order_is_decided_in_this_method": true, "net_moment_μB_per_formula_unit": 0.0, "site_moments_μB": {"Pt": [0.26, -0.26], "O": [0.21, -0.21, 0.18, -0.18]}, "with_spin_orbit": {"sizes_of_spin_moments_μB": {"Pt": 0.24, "O": 0.19}}, "without_it_on_the_same_k_points": {"sizes_of_spin_moments_μB": {"Pt": 0.26, "O": 0.2}}, "list_of_orders": [{"order": "the ground state's order (spins opposed in half of the Pt–Pt pairs at 3.03 Å, all at 4.40 Å and half at 6.21 Å)", "energy_meV_per_magnetic_atom": -22}, {"order": "spins opposed in half of the Pt–Pt pairs at 3.03 Å, half at 4.40 Å and 1/4 at 6.21 Å", "energy_meV_per_magnetic_atom": -21}, {"order": "spins opposed in half of the Pt–Pt pairs at 3.03 Å, none at 4.40 Å and all at 6.21 Å", "energy_meV_per_magnetic_atom": -21}, {"order": "spins opposed in half of the Pt–Pt pairs at 3.03 Å, none at 4.40 Å and none at 6.21 Å", "energy_meV_per_magnetic_atom": -21}, {"order": "parallel spins", "energy_meV_per_magnetic_atom": 0}]}, "ground_state": {"method": "r²SCAN", "program": "dft", "energy_above_hull_meV_per_atom": 31}, "notes_on_the_results": {"notes": ["By their coarse meshes of k-points, the list's energies can be several meV off.", "Spins are opposed in half of the Pt–Pt pairs at 3.02 Å. The spins form (111) layers 1.7 Å apart, two up and two down.", "This is the lowest state found from 11 collinear starts. The list's distances and energies, per Pt, are from rougher runs with fewer k-points, on the structure relaxed from parallel spins. With the two compared states relaxed and with the full k-points, this state lies 22 meV per Pt below parallel spins. The list leaves out further states, from +0.6 up. In the list, the state at 0 is a metal.", "In its magnetic order, a distortion strains the crystal by up to 0.6%, which is averaged out in the structure that is given. Before that averaging, Pt has 4 O (2 at 1.95, 1 at 1.98 and 1 at 1.99 Å).", "Where a spin is spread over several atoms, as here, the gap in r²SCAN was typically about half of HSE06's in our tests."]}}